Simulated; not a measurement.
{"formula": "BaCaAl", "space_group": "I4mm", "property": "electric field gradients and quadrupole couplings", "method": {"name": "r²SCAN", "program": "dft", "known_error": "These runs use the DFT code's usual PAW data, as the ground state did."}, "notes": ["The gradients are for atoms at rest. Vzz is the tensor's principal value of largest size. A coupling is the size of eQVzz/h, for the isotope's tabulated quadrupole moment Q (Stone, IAEA, INDC(NDS)-0833, 2021).", "The gradients are those of the magnetic state, whose order, uneven filling of the orbitals or slight distortion can give a site a gradient or an asymmetry that the structure's symmetry forbids. Where it makes a site's atoms differ, the largest is given. An NQR line leaves out the hyperfine field of that order, which would split it."], "caution": "Some of these results are doubtful; see the notes after them.", "structure": {"cell": {"a": 3.94, "c": 14.602}, "sites": [["Ba", "2a", 0, 0, 0], ["Ca", "2a", 0, 0, 0.2636], ["Al", "2a", 0, 0, 0.6531]], "relaxed_in": "r²SCAN", "starting_structure": "a calculated one from the Alexandria database"}, "values": {"sites": {"Ba": {"Vzz_1e21_V_per_m2": -5.7, "asymmetry": 0.1, "isotope": "137Ba", "quadrupole_coupling_size_MHz": 32.5, "highest_NQR_line_MHz": 16.3}, "Ca": {"Vzz_1e21_V_per_m2": 1.43, "asymmetry": 0.05, "isotope": "43Ca", "quadrupole_coupling_size_MHz": 1.41, "highest_NQR_line_MHz": 0.302}, "Al": {"Vzz_1e21_V_per_m2": -1.49, "asymmetry": 0.0, "Vzz_axis": "along c", "isotope": "27Al", "quadrupole_coupling_size_MHz": 5.28, "highest_NQR_line_MHz": 1.58}}}, "ground_state": {"method": "r²SCAN", "program": "dft", "energy_above_hull_meV_per_atom": null, "magnetic_order": "antiferromagnetic"}, "notes_on_the_results": {"notes": ["By Löwdin's projections in the DFT code, Al's p orbital along the axis of Vzz holds 0.93 electrons, and the two across it 0.71 each on average. These counts move charge from anions to cations, so they compare only between sites with like neighbours, and to about 0.03 electron. In our tests such counts followed large changes of a gradient, but not always those of about 10%.", "At Ba and Ca, a coarser mesh of k-points may change the gradient by up to a quarter, or by 0.04 × 10²¹ V/m² where it is small.", "The remaining notes are on the crystal's structure and ground state.", "Only some starts reach its moments, and DFT often gives such a metal moments that the real one lacks, so this one's may not be real.", "We don't give the energy above the hull, which is in doubt."]}, "run_times": {"this_property": ["r²SCAN single point with electric field gradients (6 atoms, 1,760 k-points, spin-polarised): 6.7 min on 4 vCPUs (Intel Xeon).", "r²SCAN single point with electric field gradients on a coarser k-mesh as a check (6 atoms, 864 k-points, spin-polarised): 2.1 min on 4 vCPUs (Intel Xeon).", "r²SCAN single point, 2 runs (6 atoms, 972 k-points, spin-polarised): 65 to 94 s each on 16 vCPUs (AMD EPYC).", "Together these used 77 vCPU-minutes."]}}